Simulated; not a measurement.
{"material": "amorphous Ga₂₈Te₆₆Se₆", "nominal_atomic_percent": {"Ga": 28.0, "Se": 6.0, "Te": 66.0}, "how_its_cells_were_made": "A learned potential (a NEP) cooled 6 melts of about 100 atoms (starting temperature 1200 K) at 0.7 K/ps, under 0.3 GPa, and another, PET-MAD, annealed them. VASP, in r²SCAN+rVV10 without spin, then relaxed each glass's atoms and volume at 0 K. The melts were cooled under a load, which was chosen to bring six trial glasses near their measured densities. So fast a quench leaves more disorder than a real glass has, and the composition may really crystallise or unmix.", "cell": "Number 1 of 6. One cell's values scatter about the glass's.", "atoms_in_the_cell": {"Ga": 28, "Se": 6, "Te": 66}, "structure": {"method": "A learned potential's quench, last relaxed in r²SCAN+rVV10 by our DFT code.", "cubic_cell_side_angstrom": 14.971, "positions_angstrom": {"Ga": [[14.6, 0.75, 2.07], [14.18, 8.33, 5.24], [7.79, 0.77, 3.93], [7.73, 12.46, 8.69], [11.07, 7.75, 3.75], [0.03, 5.85, 14.39], [12.67, 8.54, 14.92], [10.83, 11.42, 6.52], [11.66, 2.77, 6.95], [0.15, 14.13, 11.1], [3.5, 4.98, 14.89], [8.86, 12.08, 12.22], [6.92, 9.17, 1.87], [6.21, 2.39, 0.41], [4.95, 3.32, 3.29], [0.49, 13.46, 14.96], [9.75, 9.47, 9.56], [11.55, 4.22, 11.04], [0.85, 11.11, 9.17], [11.74, 14.38, 14.37], [7.75, 10.78, 4.96], [8.23, 4.49, 9.39], [2.32, 4.23, 8.04], [8.57, 14.9, 14.24], [14.78, 3.08, 5.07], [3.52, 13.45, 9.03], [5.54, 5.4, 6.92], [6.27, 14.44, 11.57]], "Se": [[3.93, 2.83, 1.1], [11.25, 11.32, 8.99], [6.5, 12.19, 12.36], [14.47, 13.08, 9.07], [13.04, 6.51, 4.27], [9.81, 12.8, 14.34]], "Te": [[4.11, 1.53, 4.94], [9.78, 9.09, 5.73], [12.46, 5.93, 0.01], [0.16, 9.37, 0.24], [2.83, 12.8, 1.05], [8.64, 12.93, 6.24], [10.17, 3.43, 4.98], [12.2, 9.94, 12.78], [6.13, 14.76, 0.2], [5.56, 14.35, 3.93], [2.95, 4.32, 12.32], [2.37, 6.4, 9.56], [7.64, 11.57, 2.52], [1.76, 8.38, 5.82], [3.31, 11.09, 10.18], [7.26, 9.96, 9.05], [13.66, 5.74, 10.83], [12.72, 12.57, 5.14], [1.09, 7.91, 13.07], [0.19, 3.86, 12.56], [3.47, 12.69, 6.5], [9.44, 6.11, 2.5], [13.19, 13.4, 1.31], [8.01, 5.96, 7.27], [7.23, 3.93, 13.54], [9.53, 9.56, 12.23], [9.98, 14.64, 2.99], [3.09, 11.81, 13.01], [12.62, 0.3, 7.0], [5.99, 14.46, 8.93], [3.18, 10.38, 2.4], [9.51, 5.92, 11.27], [0.87, 14.25, 3.84], [0.32, 2.7, 8.8], [8.17, 1.98, 6.22], [6.97, 7.53, 4.04], [13.49, 2.93, 2.88], [11.34, 9.71, 1.98], [14.66, 8.91, 9.84], [12.14, 2.96, 13.28], [9.85, 13.39, 10.13], [4.68, 9.01, 0.52], [4.57, 7.41, 8.38], [12.61, 0.36, 12.03], [4.51, 5.76, 4.39], [4.73, 3.12, 7.98], [13.05, 9.0, 7.58], [6.0, 3.65, 10.51], [2.35, 0.49, 10.42], [0.33, 12.04, 12.74], [5.52, 9.51, 5.49], [1.19, 11.08, 6.47], [5.88, 6.09, 14.77], [11.05, 7.2, 9.17], [0.93, 1.02, 14.79], [1.86, 4.82, 5.45], [1.59, 5.72, 1.46], [10.3, 1.34, 0.76], [9.0, 8.03, 0.56], [8.53, 0.81, 11.8], [13.72, 10.42, 3.58], [7.46, 3.08, 2.62], [10.34, 2.67, 9.23], [0.34, 0.68, 6.17], [4.42, 0.57, 12.97], [13.7, 4.43, 7.15]]}}, "density": {"method": "The volume that VASP's r²SCAN+rVV10 gave after the learned potential's quench.", "known_error": "It was about 4% under the measured density in 32 chalcogenide glasses and films.", "g_per_cm3": 5.37}, "thermal_conductivity": {"method": "Calculated by the harmonic theory of Allen and Feldman, in r²SCAN+rVV10 without spin, by our plane-wave PAW DFT code. That relaxed the cell's atoms again at its volume, to 0.003 eV/Å, and found its force constants by perturbation theory, at 420 eV and Γ. They were interpolated to 4×4×4 wavevectors. The long-ranged forces of the Born charges are left out in this cell, where the filled and empty levels at that k-point, which may be a defect's, lie within 0.5 eV, and the levels there are smeared by 0.05 eV. A mode's diffusivity sums its couplings to the others by the heat flux, and we gave that sum's delta function a Gaussian's standard deviation of 0.31 meV, which is four spacings of the lower half of the modes. The modes have Bose–Einstein statistics, and the structure is frozen at every temperature. Anharmonicity, the long free paths of sound waves, any electrons' heat and a film's interfaces are left out.", "known_error": "It usually reads low, and it failed its check on changes. For about 35 chalcogenide glasses and films at room temperature, it gave a median of about 0.75 of the measured value, and 0.6 to 1.15 for eight in ten. Most bulk selenides read about 0.7, as did Ge₂Sb₂Te₅, the best-measured film, while one laboratory's films and two Te-rich glasses mostly read high. It followed the changes among bulk Ge–Ga–Se glasses, but among like tellurides it did worse than assuming none. Other temperatures are unchecked, and many such glasses soften or crystallise below 600 K.", "cautions": ["Some of these results are doubtful; see the notes after them."], "at_300_k_w_per_m_k": 0.135, "along_x_y_and_z_at_300_k_w_per_m_k": [0.144, 0.12, 0.14], "by_temperature_w_per_m_k": {"100 K": 0.126, "150 K": 0.131, "200 K": 0.133, "250 K": 0.134, "300 K": 0.135, "400 K": 0.135, "500 K": 0.135, "600 K": 0.135}, "notes_on_the_results": {"cautions": ["In this cell, some interpolated modes away from Γ are imaginary, and are left out."]}}, "run_times": ["r²SCAN+rVV10 relaxation, perturbation theory and Allen–Feldman sums in our DFT code (100 atoms): 4,165 s on 16 vCPUs (AMD EPYC)."]}